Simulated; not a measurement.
{"material": "CoSn₂ on GaP(110)", "family": "metallic compounds on III–V and II–VI semiconductors", "design": {"semiconductor": "GaP", "face": "(110)", "contact": "CoSn2"}, "name": "CoSn₂ on GaP(110)", "semiconductor": "GaP", "semiconductor_face": "(110)", "contact": "CoSn2", "contact_structure": "relaxed from COD 1524261", "contact_space_group": "I4/mcm", "spin": "none, so any magnetic order is left out", "terminating_element": null, "segregated_element": null, "method": "Periodic cells of alternating semiconductor and contact, each with two interfaces and its own orientation of the contact, which takes the strain. The learned potential PET-MAD chose each cell's endings and arrangement. Our DFT code then relaxed all but the semiconductor's middle in r²SCAN (PAW, 480 eV). A barrier joins r²SCAN's Fermi level to the bulk's HSE06 band edges through the electrostatic potential in that middle, with spin–orbit coupling in the valence edge. It and the interface energy are means of the cell's two interfaces. The interface energy is against the bulk semiconductor and the strained contact, whose strain energy is the learned potential's, at the chemical potentials given, which are in the middle of any range that is left free, and against the pure element for any added atoms. That with no reservoir has each cell at the potentials that favour it least, of those that the two crystals allow. A relaxation has settled once its forces are under 0.12 eV/Å and the next step promises under 0.03 eV, or once they are under 0.35 eV/Å and two steps have gained under 0.03 eV.", "check_against_measurements": {"summary": "This method failed its comparison with measurements on such contacts. Against 47 published barriers of cleanly laid contacts on III–V crystals, nearly all pure metals and two on an antimony-covered face, it was 0.30 eV off (root mean square), and 0.19 eV too low on average. The difference between two contacts on one crystal was 0.22 eV off, which is worse than the 0.17 eV of predicting none, though the difference between two semiconductors under one metal did beat that. These compounds, the ordered alloys and interface energies are unchecked. So these values are this method's, and aren't known to be a real contact's.", "properties": {}}, "notes": ["every interface is clean and at 0 K; the search lets the outer 3 to 4 Å of each crystal mix, which for a reactive metal can take up most or all of the contact, as that may be only 11 Å thick", "the search is short and can miss the lowest arrangement, and the barriers have no image lowering or band bending", "the k-mesh is shifted to leave out the zone's centre, so states at a band's very edge aren't sampled; a negative barrier means that the Fermi level lies in the band, and its size is rough", "VASP supplied the band edges' small steps from the k-mesh to the true extrema, and the spin–orbit shift"], "electron_barrier_eV": 1.27, "hole_barrier_eV": 0.97, "hse06_band_gap_eV": 2.23, "interface_energy_J_per_m2": 0.81, "interface_energy_with_no_reservoir_J_per_m2": 0.84, "values_are": "means over the cells", "cells_without_a_result": 0, "barrier_standard_error_eV": 0.07, "barrier_standard_error_is": "from the 0.14 eV by which such a contact's cells usually scatter", "chemical_potentials_against_the_elements_eV": {"Ga": -0.53, "P": -0.53, "Co": 0.03, "Sn": 0.03}, "cells": [{"contact_face": "(100)", "contact_strains_percent": [1.8, 0.4], "area_angstrom2": 105.0, "formula": "Co25Ga65P65Sn46", "electron_barrier_eV": 1.2, "hole_barrier_eV": 1.03, "interface_energy_J_per_m2": 0.98, "k_mesh": [6, 2, 1], "largest_force_eV_per_angstrom": 0.078, "relaxation_settled": true, "thickest_mixed_layer_angstrom": 0.0, "contact_atoms": 71, "contact_atoms_over_3.6_angstrom_from_the_semiconductors": 44, "structure_from_the_learned_potential": {"lattice_angstrom": [[0.0, 5.45, 0.0], [-19.269, 0.0, 0.0], [-9.116, -0.235, 38.038]], "species": ["Co", "Co", "Co", "Co", "Co", "Co", "Sn", "Sn", "Sn", "Sn", "Sn", "Sn", "Sn", "Sn", "Sn", "Sn", "Sn", "Sn", "Co", "Co", "Co", "Co", "Co", "Co", "Co", "P", "Ga", "P", "Ga", "P", "P", "Ga", "Ga", "Ga", "P", "P", "Ga", "P", "Ga", "P", "Ga", "P", "Ga", "P", "Ga", "Ga", "Ga", "P", "Ga", "Ga", "Ga", "P", "P", "P", "P", "Ga", "P", "Ga", "P", "Ga", "P", "Ga", "P", "Ga", "P", "Ga", "P", "Ga", "P", "Ga", "P", "Ga", "P", "Ga", "P", "Ga", "P", "Ga", "P", "Ga", "P", "Ga", "P", "Ga", "P", "Ga", "P", "Ga", "P", "Ga", "P", "Ga", "P", "Ga", "P", "Ga", "P", "Ga", "P", "Ga", "P", "Ga", "P", "Ga", "P", "Ga", "P", "Ga", "P", "Ga", "P", "Ga", "P", "Ga", "P", "Ga", "P", "Ga", "P", "Ga", "P", "Ga", "P", "Ga", "P", "P", "P", "P", "P", "P", "Ga", "Ga", "Ga", "Ga", "Ga", "Ga", "Ga", "Ga", "P", "Ga", "Ga", "P", "P", "P", "P", "Ga", "P", "Ga", "P", "Ga", "P", "P", "Ga", "P", "Ga", "Sn", "Sn", "Sn", "Sn", "Sn", "Sn", "Sn", "Sn", "Sn", "Sn", "Co", "Co", "Co", "Co", "Co", "Co", "Sn", "Sn", "Sn", "Sn", "Sn", "Sn", "Sn", "Sn", "Sn", "Sn", "Sn", "Sn", "Co", "Co", "Co", "Co", "Co", "Co", "Sn", "Sn", "Sn", "Sn", "Sn", "Sn", "Sn", "Sn", "Sn", "Sn", "Sn", "Sn"], "cartesian_positions_angstrom": [[-7.671, 0.6, -16.232], [-14.068, 0.764, -16.235], [-1.22, 0.692, -16.141], [-14.064, 3.506, -16.132], [-1.157, 3.421, -16.114], [-7.623, 3.32, -15.96], [-16.133, 4.874, -15.332], [-12.019, 2.107, -15.244], [-3.269, 4.666, -15.134], [-5.545, 1.972, -15.095], [-18.32, 2.238, -15.142], [-9.786, 4.685, -15.148], [-8.749, 1.882, -14.11], [-2.227, 1.884, -14.022], [-0.004, 4.996, -14.077], [-6.584, 4.732, -13.843], [-13.21, 4.878, -13.863], [-15.0, 2.272, -13.822], [-17.023, 0.846, -13.401], [-4.413, 0.548, -13.23], [-11.076, 0.762, -13.252], [-4.294, 3.267, -13.197], [-17.201, 3.713, -13.198], [-11.012, 3.407, -13.168], [-8.894, 5.155, -12.683], [-15.689, 4.978, -12.264], [-12.773, 2.086, -12.115], [-3.787, 4.654, -11.662], [-5.717, 2.376, -11.625], [-10.806, 4.838, -11.646], [-19.2, 4.033, -11.651], [-2.058, 2.968, -11.56], [-17.578, 2.159, -11.568], [-9.654, 2.271, -11.518], [-7.737, 3.798, -11.399], [-13.405, 1.386, -9.837], [-15.369, 5.474, -9.895], [-1.964, 1.436, -9.717], [-0.032, 5.448, -9.7], [-5.833, 1.336, -9.543], [-7.697, 5.334, -9.57], [-17.34, 1.3, -9.494], [-3.892, 5.512, -9.506], [-9.583, 1.325, -9.412], [-11.515, 5.481, -9.483], [-13.503, 2.683, -7.813], [-1.906, 2.708, -7.719], [-15.38, 4.11, -7.878], [-5.793, 2.731, -7.65], [-17.338, 2.793, -7.686], [-9.597, 2.759, -7.589], [-0.024, 4.112, -7.736], [-3.838, 4.058, -7.681], [-11.577, 4.032, -7.678], [-7.688, 4.092, -7.593], [-11.591, -0.005, -5.773], [-13.504, 1.369, -5.83], [-7.696, 0.035, -5.725], [-9.65, 1.341, -5.734], [-3.835, -0.007, -5.767], [-5.757, 1.354, -5.753], [0.009, 0.012, -5.785], [-1.918, 1.362, -5.787], [-15.404, -0.025, -5.843], [-17.324, 1.374, -5.793], [-9.634, 2.725, -3.854], [-11.561, 4.088, -3.854], [-5.781, 2.725, -3.854], [-7.708, 4.088, -3.854], [-1.927, 2.725, -3.854], [-3.854, 4.088, -3.854], [-17.342, 2.725, -3.854], [0.0, 4.088, -3.854], [-13.488, 2.725, -3.854], [-15.415, 4.088, -3.854], [-7.708, 0.0, -1.927], [-9.634, 1.362, -1.927], [-3.854, 0.0, -1.927], [-5.781, 1.362, -1.927], [-19.269, 0.0, -1.927], [-1.927, 1.362, -1.927], [-15.415, 0.0, -1.927], [-17.342, 1.362, -1.927], [-11.561, 0.0, -1.927], [-13.488, 1.362, -1.927], [-5.781, 2.725, 0.0], [-7.708, 4.088, 0.0], [-1.927, 2.725, 0.0], [-3.854, 4.088, 0.0], [-17.342, 2.725, 0.0], [0.0, 4.088, 0.0], [-13.488, 2.725, 0.0], [-15.415, 4.088, 0.0], [-9.634, 2.725, 0.0], [-11.561, 4.088, 0.0], [-3.854, 0.0, 1.927], [-5.781, 1.362, 1.927], [-19.269, 0.0, 1.927], [-1.927, 1.362, 1.927], [-15.415, 0.0, 1.927], [-17.342, 1.362, 1.927], [-11.561, 0.0, 1.927], [-13.488, 1.362, 1.927], [-7.708, 0.0, 1.927], [-9.634, 1.362, 1.927], [-1.927, 2.725, 3.854], [-3.854, 4.088, 3.854], [-17.342, 2.725, 3.854], [0.0, 4.088, 3.854], [-13.488, 2.725, 3.854], [-15.415, 4.088, 3.854], [-9.634, 2.725, 3.854], [-11.561, 4.088, 3.854], [-5.781, 2.725, 3.854], [-7.708, 4.088, 3.854], [0.002, -0.006, 5.78], [-1.93, 1.354, 5.778], [-15.418, -0.015, 5.795], [-17.34, 1.351, 5.784], [-11.577, 0.002, 5.766], [-13.501, 1.359, 5.791], [-7.703, 0.005, 5.772], [-9.64, 1.348, 5.75], [-3.861, 0.0, 5.771], [-5.781, 1.365, 5.791], [-7.711, 4.092, 7.7], [-11.576, 4.07, 7.681], [-3.871, 4.086, 7.703], [-15.426, 4.073, 7.746], [-19.262, 4.062, 7.707], [-9.631, 2.734, 7.634], [-17.335, 2.692, 7.717], [-5.801, 2.729, 7.716], [-1.934, 2.728, 7.687], [-13.508, 2.712, 7.724], [-11.575, 5.49, 9.554], [-3.921, 5.51, 9.579], [-7.7, 5.435, 9.641], [-9.623, 1.335, 9.521], [0.012, 5.423, 9.626], [-15.411, 5.397, 9.708], [-17.334, 1.321, 9.657], [-5.832, 1.405, 9.686], [-1.932, 1.308, 9.591], [-13.512, 1.335, 9.668], [-9.58, 2.804, 11.289], [-3.94, 4.054, 11.419], [-17.305, 2.681, 11.566], [-11.544, 4.073, 11.411], [-1.974, 2.76, 11.386], [-15.38, 4.041, 11.677], [-19.272, 4.034, 11.536], [-13.442, 2.67, 11.598], [-7.754, 4.198, 11.657], [-5.908, 2.717, 11.68], [-3.517, 4.758, 13.795], [-9.629, 1.752, 13.69], [-17.398, 1.652, 13.962], [-11.857, 4.751, 13.863], [-0.385, 5.204, 13.829], [-2.381, 2.002, 13.954], [-15.181, 4.521, 14.296], [-5.82, 1.93, 14.34], [-12.737, 1.993, 14.351], [-8.402, 4.524, 14.446], [-10.532, 3.237, 15.579], [-10.376, 0.466, 15.708], [-4.008, 3.242, 15.726], [-4.068, 0.652, 15.753], [-16.599, 0.362, 15.914], [-16.645, 3.101, 15.876], [-14.556, 1.765, 16.621], [-6.099, 4.624, 16.432], [-8.174, 1.858, 16.51], [-18.793, 4.432, 16.522], [-1.764, 1.879, 16.692], [-12.451, 4.527, 16.85], [-9.267, 4.553, 17.652], [-2.81, 4.607, 17.597], [-15.596, 4.451, 17.832], [-11.384, 1.82, 17.721], [-5.052, 1.924, 17.731], [-17.845, 1.732, 17.712], [-7.139, 0.516, 18.641], [-0.696, 0.426, 18.631], [-13.535, 0.435, 18.754], [-7.151, 3.253, 18.635], [-0.674, 3.189, 18.684], [-13.526, 3.119, 18.802], [-4.977, 4.621, 19.668], [-17.833, 4.464, 19.792], [-11.387, 4.518, 19.831], [-2.856, 1.88, 19.749], [-15.686, 1.764, 19.825], [-9.24, 1.854, 19.765], [-6.035, 1.914, 20.822], [-18.91, 1.762, 20.789], [-12.466, 1.776, 20.866], [-8.186, 4.599, 20.741], [-1.805, 4.581, 20.799], [-14.613, 4.478, 20.919]]}, "structure_relaxed_in_r2scan": {"lattice_angstrom": [[0.0, 5.45, 0.0], [-19.269, 0.0, 0.0], [-9.095, -0.239, 38.063]], "species": ["Co", "Co", "Co", "Co", "Co", "Co", "Sn", "Sn", "Sn", "Sn", "Sn", "Sn", "Sn", "Sn", "Sn", "Sn", "Sn", "Sn", "Co", "Co", "Co", "Co", "Co", "Co", "Co", "P", "Ga", "P", "Ga", "P", "P", "Ga", "Ga", "Ga", "P", "P", "Ga", "P", "Ga", "P", "Ga", "P", "Ga", "P", "Ga", "Ga", "Ga", "P", "Ga", "Ga", "Ga", "P", "P", "P", "P", "Ga", "P", "Ga", "P", "Ga", "P", "Ga", "P", "Ga", "P", "Ga", "P", "Ga", "P", "Ga", "P", "Ga", "P", "Ga", "P", "Ga", "P", "Ga", "P", "Ga", "P", "Ga", "P", "Ga", "P", "Ga", "P", "Ga", "P", "Ga", "P", "Ga", "P", "Ga", "P", "Ga", "P", "Ga", "P", "Ga", "P", "Ga", "P", "Ga", "P", "Ga", "P", "Ga", "P", "Ga", "P", "Ga", "P", "Ga", "P", "Ga", "P", "Ga", "P", "Ga", "P", "Ga", "P", "Ga", "P", "P", "P", "P", "P", "P", "Ga", "Ga", "Ga", "Ga", "Ga", "Ga", "Ga", "Ga", "P", "Ga", "Ga", "P", "P", "P", "P", "Ga", "P", "Ga", "P", "Ga", "P", "P", "Ga", "P", "Ga", "Sn", "Sn", "Sn", "Sn", "Sn", "Sn", "Sn", "Sn", "Sn", "Sn", "Co", "Co", "Co", "Co", "Co", "Co", "Sn", "Sn", "Sn", "Sn", "Sn", "Sn", "Sn", "Sn", "Sn", "Sn", "Sn", "Sn", "Co", "Co", "Co", "Co", "Co", "Co", "Sn", "Sn", "Sn", "Sn", "Sn", "Sn", "Sn", "Sn", "Sn", "Sn", "Sn", "Sn"], "cartesian_positions_angstrom": [[-7.695, 0.607, -16.253], [-14.074, 0.756, -16.243], [-1.232, 0.681, -16.144], [-14.068, 3.505, -16.123], [-1.162, 3.422, -16.122], [-7.604, 3.336, -15.97], [-16.133, 4.866, -15.324], [-12.027, 2.094, -15.252], [-3.28, 4.683, -15.13], [-5.551, 1.986, -15.095], [-18.316, 2.233, -15.124], [-9.792, 4.681, -15.156], [-8.766, 1.894, -14.164], [-2.23, 1.923, -14.059], [-0.01, 4.991, -14.077], [-6.589, 4.755, -13.85], [-13.229, 4.849, -13.832], [-15.021, 2.245, -13.86], [-17.041, 0.805, -13.383], [-4.423, 0.57, -13.226], [-11.085, 0.736, -13.257], [-4.285, 3.267, -13.186], [-17.212, 3.707, -13.203], [-10.953, 3.359, -13.194], [-8.885, 5.227, -12.688], [-15.69, 4.944, -12.239], [-12.781, 2.081, -12.157], [-3.793, 4.675, -11.668], [-5.72, 2.369, -11.645], [-10.809, 4.782, -11.676], [-19.223, 4.039, -11.655], [-2.077, 2.956, -11.566], [-17.552, 2.162, -11.58], [-9.573, 2.226, -11.541], [-7.733, 3.83, -11.398], [-13.393, 1.392, -9.841], [-15.355, 5.465, -9.883], [-1.969, 1.43, -9.702], [-0.032, 5.457, -9.713], [-5.832, 1.346, -9.537], [-7.691, 5.341, -9.563], [-17.33, 1.299, -9.498], [-3.898, 5.503, -9.507], [-9.587, 1.308, -9.418], [-11.518, 5.457, -9.508], [-13.494, 2.679, -7.82], [-1.906, 2.715, -7.723], [-15.376, 4.112, -7.861], [-5.795, 2.735, -7.652], [-17.333, 2.795, -7.698], [-9.604, 2.754, -7.604], [-0.019, 4.117, -7.743], [-3.842, 4.061, -7.674], [-11.573, 4.034, -7.675], [-7.692, 4.088, -7.593], [-11.59, -0.005, -5.78], [-13.501, 1.372, -5.826], [-7.699, 0.032, -5.732], [-9.649, 1.344, -5.737], [-3.837, -0.006, -5.769], [-5.76, 1.355, -5.752], [0.01, 0.013, -5.794], [-1.918, 1.364, -5.785], [-15.402, -0.022, -5.846], [-17.324, 1.378, -5.794], [-9.634, 2.725, -3.854], [-11.561, 4.088, -3.854], [-5.781, 2.725, -3.854], [-7.708, 4.088, -3.854], [-1.927, 2.725, -3.854], [-3.854, 4.088, -3.854], [-17.342, 2.725, -3.854], [0.0, 4.088, -3.854], [-13.488, 2.725, -3.854], [-15.415, 4.088, -3.854], [-7.708, 0.0, -1.927], [-9.634, 1.362, -1.927], [-3.854, 0.0, -1.927], [-5.781, 1.362, -1.927], [-19.269, 0.0, -1.927], [-1.927, 1.362, -1.927], [-15.415, 0.0, -1.927], [-17.342, 1.362, -1.927], [-11.561, 0.0, -1.927], [-13.488, 1.362, -1.927], [-5.781, 2.725, 0.0], [-7.708, 4.088, 0.0], [-1.927, 2.725, 0.0], [-3.854, 4.088, 0.0], [-17.342, 2.725, 0.0], [0.0, 4.088, 0.0], [-13.488, 2.725, 0.0], [-15.415, 4.088, 0.0], [-9.634, 2.725, 0.0], [-11.561, 4.088, 0.0], [-3.854, 0.0, 1.927], [-5.781, 1.362, 1.927], [-19.269, 0.0, 1.927], [-1.927, 1.362, 1.927], [-15.415, 0.0, 1.927], [-17.342, 1.362, 1.927], [-11.561, 0.0, 1.927], [-13.488, 1.362, 1.927], [-7.708, 0.0, 1.927], [-9.634, 1.362, 1.927], [-1.927, 2.725, 3.854], [-3.854, 4.088, 3.854], [-17.342, 2.725, 3.854], [0.0, 4.088, 3.854], [-13.488, 2.725, 3.854], [-15.415, 4.088, 3.854], [-9.634, 2.725, 3.854], [-11.561, 4.088, 3.854], [-5.781, 2.725, 3.854], [-7.708, 4.088, 3.854], [-0.003, -0.003, 5.786], [-1.934, 1.36, 5.781], [-15.419, -0.008, 5.791], [-17.344, 1.357, 5.776], [-11.575, 0.004, 5.77], [-13.5, 1.365, 5.787], [-7.704, 0.003, 5.784], [-9.638, 1.354, 5.755], [-3.864, -0.0, 5.778], [-5.784, 1.371, 5.795], [-7.713, 4.104, 7.724], [-11.572, 4.084, 7.682], [-3.875, 4.093, 7.708], [-15.426, 4.086, 7.73], [-19.268, 4.076, 7.712], [-9.631, 2.743, 7.648], [-17.34, 2.709, 7.706], [-5.805, 2.733, 7.733], [-1.937, 2.734, 7.7], [-13.504, 2.728, 7.72], [-11.578, 5.501, 9.566], [-3.919, 5.522, 9.59], [-7.707, 5.443, 9.685], [-9.625, 1.346, 9.526], [0.007, 5.433, 9.646], [-15.414, 5.442, 9.676], [-17.343, 1.342, 9.626], [-5.835, 1.414, 9.699], [-1.932, 1.322, 9.6], [-13.507, 1.361, 9.65], [-9.591, 2.799, 11.315], [-3.941, 4.055, 11.409], [-17.295, 2.703, 11.526], [-11.547, 4.087, 11.416], [-1.967, 2.762, 11.424], [-15.391, 4.082, 11.606], [-19.264, 4.046, 11.552], [-13.465, 2.697, 11.596], [-7.755, 4.181, 11.702], [-5.89, 2.694, 11.726], [-3.61, 4.762, 13.793], [-9.773, 1.725, 13.698], [-17.323, 1.67, 13.929], [-11.867, 4.818, 13.866], [-0.294, 5.235, 13.875], [-2.316, 1.964, 13.977], [-15.304, 4.505, 14.21], [-5.776, 1.917, 14.372], [-12.891, 2.048, 14.265], [-8.415, 4.492, 14.472], [-10.587, 3.231, 15.553], [-10.259, 0.428, 15.794], [-3.971, 3.224, 15.723], [-4.032, 0.639, 15.783], [-16.626, 0.339, 15.892], [-16.65, 3.097, 15.873], [-14.571, 1.738, 16.63], [-6.067, 4.61, 16.446], [-8.139, 1.826, 16.513], [-18.796, 4.399, 16.546], [-1.787, 1.859, 16.729], [-12.375, 4.546, 16.897], [-9.219, 4.526, 17.691], [-2.797, 4.588, 17.601], [-15.586, 4.451, 17.817], [-11.365, 1.828, 17.715], [-5.032, 1.908, 17.734], [-17.851, 1.715, 17.687], [-7.112, 0.509, 18.701], [-0.681, 0.395, 18.617], [-13.512, 0.438, 18.766], [-7.134, 3.233, 18.602], [-0.672, 3.168, 18.711], [-13.51, 3.125, 18.787], [-4.95, 4.608, 19.673], [-17.825, 4.467, 19.802], [-11.378, 4.513, 19.86], [-2.855, 1.875, 19.78], [-15.679, 1.768, 19.842], [-9.226, 1.85, 19.779], [-6.019, 1.913, 20.841], [-18.906, 1.756, 20.776], [-12.464, 1.782, 20.872], [-8.165, 4.577, 20.761], [-1.796, 4.576, 20.832], [-14.598, 4.478, 20.928]]}}, {"contact_face": "(110)", "contact_strains_percent": [6.5, 1.7], "area_angstrom2": 105.0, "formula": "Co32Ga69P71Sn57", "electron_barrier_eV": 1.41, "hole_barrier_eV": 0.82, "interface_energy_J_per_m2": 0.75, "k_mesh": [6, 2, 1], "largest_force_eV_per_angstrom": 0.084, "relaxation_settled": true, "thickest_mixed_layer_angstrom": 0.1, "contact_atoms": 89, "contact_atoms_over_3.6_angstrom_from_the_semiconductors": 61, "structure_from_the_learned_potential": {"lattice_angstrom": [[0.0, 5.45, 0.0], [-19.269, 0.0, 0.0], [7.132, 2.251, 43.54]], "species": ["Sn", "Sn", "Sn", "Sn", "Co", "Co", "Co", "Co", "Co", "Co", "Co", "Co", "Sn", "Sn", "Sn", "Sn", "Sn", "Sn", "Sn", "Sn", "Sn", "P", "Ga", "P", "Ga", "Ga", "P", "P", "P", "Ga", "Ga", "P", "Ga", "P", "P", "Ga", "P", "Ga", "P", "Ga", "Ga", "Ga", "Ga", "Ga", "Ga", "Ga", "P", "P", "P", "P", "P", "Ga", "P", "Ga", "P", "Ga", "P", "Ga", "P", "Ga", "P", "Ga", "P", "Ga", "P", "Ga", "P", "Ga", "P", "Ga", "P", "Ga", "P", "Ga", "P", "Ga", "P", "Ga", "P", "Ga", "P", "Ga", "P", "Ga", "P", "Ga", "P", "Ga", "P", "Ga", "P", "Ga", "P", "Ga", "P", "Ga", "P", "Ga", "P", "Ga", "P", "Ga", "P", "Ga", "P", "Ga", "P", "Ga", "P", "Ga", "P", "Ga", "P", "Ga", "P", "Ga", "P", "Ga", "P", "Ga", "P", "P", "P", "P", "P", "P", "Ga", "Ga", "Ga", "Ga", "Ga", "Ga", "Ga", "Ga", "P", "P", "P", "P", "Ga", "Ga", "P", "P", "P", "Ga", "P", "Ga", "Ga", "Ga", "P", "Ga", "P", "Ga", "P", "Ga", "P", "P", "Ga", "P", "Ga", "P", "Sn", "P", "Co", "Co", "Co", "Co", "Co", "Co", "Co", "Co", "Sn", "Sn", "Sn", "Sn", "Sn", "Sn", "Sn", "Sn", "Sn", "Sn", "Sn", "Sn", "Sn", "Sn", "Sn", "Co", "Co", "Co", "Co", "Co", "Co", "Co", "Co", "Sn", "Sn", "Sn", "Sn", "Sn", "Sn", "Sn", "Sn", "Sn", "Sn", "Sn", "Sn", "Sn", "Sn", "Sn", "Sn", "Co", "Co", "Co", "Co", "Co", "Co", "Co", "Co", "Sn", "Sn", "Sn", "Sn", "Sn", "Sn", "Sn", "Sn", "Sn", "Sn", "Sn", "Sn"], "cartesian_positions_angstrom": [[-6.21, 2.103, -16.045], [-16.094, 1.939, -16.118], [-11.762, 4.781, -15.951], [-1.806, 5.012, -16.147], [-1.529, 2.292, -16.01], [-3.966, 3.457, -15.808], [-13.952, 3.359, -15.721], [-18.687, 0.763, -15.862], [-11.306, 1.973, -15.589], [-6.474, 4.82, -15.556], [-16.563, 4.71, -15.608], [-8.645, 0.89, -15.371], [-8.905, 3.586, -14.995], [-18.684, 3.322, -15.072], [-2.903, 1.951, -14.009], [-13.238, 1.863, -13.855], [-4.412, 4.985, -13.923], [-14.766, 4.893, -13.877], [-17.779, 0.544, -13.525], [-10.296, 1.102, -13.372], [-7.118, 0.627, -13.283], [-19.17, 4.128, -11.82], [-1.935, 2.775, -11.675], [-11.48, 4.381, -11.643], [-17.349, 2.597, -11.6], [-5.987, 2.587, -11.515], [-4.016, 3.978, -11.564], [-15.384, 3.988, -11.541], [-7.729, 4.166, -11.532], [-9.719, 2.874, -11.413], [-13.32, 2.856, -11.432], [-1.912, 1.329, -9.774], [-19.25, 5.372, -9.757], [-13.441, 1.384, -9.605], [-17.346, 1.326, -9.631], [-3.896, 5.446, -9.691], [-9.605, 1.439, -9.537], [-15.389, 5.464, -9.669], [-5.815, 1.34, -9.552], [-11.504, 5.502, -9.596], [-7.732, 5.445, -9.55], [-1.916, 2.674, -7.784], [-17.34, 2.721, -7.72], [-13.482, 2.738, -7.683], [-5.767, 2.749, -7.67], [-9.631, 2.751, -7.616], [-0.009, 4.066, -7.772], [-3.823, 4.082, -7.748], [-15.412, 4.095, -7.727], [-11.554, 4.104, -7.689], [-7.705, 4.09, -7.641], [-11.57, 0.005, -5.768], [-13.495, 1.364, -5.771], [-7.693, 0.022, -5.751], [-9.636, 1.35, -5.742], [-3.831, -0.012, -5.796], [-5.756, 1.36, -5.768], [-0.004, -0.018, -5.814], [-1.919, 1.363, -5.809], [-15.421, 0.001, -5.787], [-17.349, 1.36, -5.789], [-9.634, 2.725, -3.854], [-11.561, 4.088, -3.854], [-5.781, 2.725, -3.854], [-7.708, 4.088, -3.854], [-1.927, 2.725, -3.854], [-3.854, 4.088, -3.854], [-17.342, 2.725, -3.854], [0.0, 4.088, -3.854], [-13.488, 2.725, -3.854], [-15.415, 4.088, -3.854], [-7.708, 0.0, -1.927], [-9.634, 1.362, -1.927], [-3.854, 0.0, -1.927], [-5.781, 1.362, -1.927], [-19.269, 0.0, -1.927], [-1.927, 1.362, -1.927], [-15.415, 0.0, -1.927], [-17.342, 1.362, -1.927], [-11.561, 0.0, -1.927], [-13.488, 1.362, -1.927], [-5.781, 2.725, 0.0], [-7.708, 4.088, 0.0], [-1.927, 2.725, 0.0], [-3.854, 4.088, 0.0], [-17.342, 2.725, 0.0], [0.0, 4.088, 0.0], [-13.488, 2.725, 0.0], [-15.415, 4.088, 0.0], [-9.634, 2.725, 0.0], [-11.561, 4.088, 0.0], [-3.854, 0.0, 1.927], [-5.781, 1.362, 1.927], [-19.269, 0.0, 1.927], [-1.927, 1.362, 1.927], [-15.415, 0.0, 1.927], [-17.342, 1.362, 1.927], [-11.561, 0.0, 1.927], [-13.488, 1.362, 1.927], [-7.708, 0.0, 1.927], [-9.634, 1.362, 1.927], [-1.927, 2.725, 3.854], [-3.854, 4.088, 3.854], [-17.342, 2.725, 3.854], [0.0, 4.088, 3.854], [-13.488, 2.725, 3.854], [-15.415, 4.088, 3.854], [-9.634, 2.725, 3.854], [-11.561, 4.088, 3.854], [-5.781, 2.725, 3.854], [-7.708, 4.088, 3.854], [-0.016, -0.028, 5.814], [-1.939, 1.344, 5.791], [-15.431, 0.005, 5.764], [-17.362, 1.345, 5.766], [-11.569, 0.033, 5.733], [-13.503, 1.367, 5.769], [-7.68, 0.015, 5.766], [-9.622, 1.364, 5.76], [-3.855, -0.03, 5.82], [-5.762, 1.372, 5.818], [-11.578, 4.115, 7.62], [-15.443, 4.083, 7.665], [-7.678, 4.105, 7.691], [-0.019, 4.036, 7.749], [-3.85, 4.064, 7.792], [-9.629, 2.801, 7.622], [-13.515, 2.759, 7.673], [-17.364, 2.694, 7.695], [-1.93, 2.658, 7.754], [-5.765, 2.701, 7.79], [-11.569, 5.584, 9.439], [-7.757, 5.513, 9.571], [-15.433, 5.453, 9.581], [-9.642, 1.454, 9.522], [-17.37, 1.289, 9.582], [-13.519, 1.399, 9.595], [-1.884, 1.235, 9.663], [-19.227, 5.312, 9.756], [-3.844, 5.393, 9.779], [-5.798, 1.348, 9.78], [-11.608, 4.296, 11.328], [-15.466, 4.034, 11.43], [-13.455, 2.897, 11.404], [-7.863, 4.165, 11.491], [-9.844, 2.795, 11.431], [-1.759, 2.598, 11.543], [-17.313, 2.577, 11.517], [-3.786, 3.896, 11.664], [-5.902, 2.787, 11.7], [-19.165, 4.019, 11.763], [-7.87, 5.542, 13.347], [-10.312, 1.663, 13.474], [-11.66, 5.079, 13.58], [-1.283, 1.51, 13.644], [-17.001, 1.45, 13.619], [-15.77, 4.747, 13.648], [-12.967, 2.713, 13.769], [-3.247, 4.27, 13.937], [-6.642, 2.312, 14.004], [-18.85, 4.245, 14.586], [-5.531, 4.136, 14.682], [-8.668, 1.802, 14.864], [-18.777, 1.517, 14.889], [-11.147, 3.096, 14.893], [-13.758, 4.291, 15.005], [-6.456, 0.513, 15.182], [-16.483, 2.922, 15.143], [-1.84, 2.84, 15.212], [-1.796, 5.617, 15.236], [-14.392, 1.354, 15.327], [-4.024, 1.467, 15.61], [-9.018, 4.415, 15.617], [-10.571, 1.611, 17.019], [-12.165, 4.372, 17.039], [-17.22, 1.504, 17.112], [-15.488, 4.309, 17.07], [-0.918, 1.576, 17.238], [-2.594, 4.222, 17.271], [-7.392, 1.738, 17.247], [-5.852, 4.34, 17.302], [-4.217, 1.602, 18.619], [-18.694, 4.29, 18.653], [-13.805, 1.631, 18.338], [-8.982, 4.397, 18.576], [-4.179, 4.347, 19.33], [-18.669, 1.603, 19.362], [-13.857, 4.294, 19.147], [-9.024, 1.648, 19.266], [-6.61, 0.28, 19.416], [-1.808, 2.911, 19.426], [-16.242, 0.257, 19.181], [-11.393, 3.024, 19.22], [-6.598, 2.974, 20.113], [-1.836, 0.236, 20.096], [-16.213, 2.923, 19.913], [-11.446, 0.298, 19.875], [-4.996, 0.234, 21.557], [-0.202, 2.962, 21.534], [-14.655, 0.258, 21.323], [-9.808, 2.994, 21.417], [-3.404, 2.96, 21.568], [-17.844, 0.249, 21.446], [-13.034, 2.982, 21.328], [-8.226, 0.265, 21.489], [-1.8, 0.248, 23.06], [-16.267, 2.997, 22.868], [-11.432, 0.275, 22.808], [-6.594, 2.939, 23.041], [-1.787, 2.973, 23.733], [-16.248, 0.263, 23.524], [-11.436, 2.966, 23.466], [-6.636, 0.213, 23.663], [-4.216, 4.309, 23.739], [-18.613, 1.651, 23.666], [-13.87, 4.344, 23.459], [-9.008, 1.622, 23.611], [-4.214, 1.559, 24.56], [-18.626, 4.39, 24.462], [-13.87, 1.628, 24.289], [-9.042, 4.335, 24.392], [-2.593, 4.273, 25.909], [-17.008, 1.697, 25.803], [-12.195, 4.352, 25.506], [-7.548, 1.621, 25.861], [-0.902, 1.683, 25.876], [-15.414, 4.355, 25.67], [-10.688, 1.611, 25.649], [-5.851, 4.256, 25.874]]}, "structure_relaxed_in_r2scan": {"lattice_angstrom": [[0.0, 5.45, 0.0], [-19.269, 0.0, 0.0], [7.124, 2.252, 43.54]], "species": ["Sn", "Sn", "Sn", "Sn", "Co", "Co", "Co", "Co", "Co", "Co", "Co", "Co", "Sn", "Sn", "Sn", "Sn", "Sn", "Sn", "Sn", "Sn", "Sn", "P", "Ga", "P", "Ga", "Ga", "P", "P", "P", "Ga", "Ga", "P", "Ga", "P", "P", "Ga", "P", "Ga", "P", "Ga", "Ga", "Ga", "Ga", "Ga", "Ga", "Ga", "P", "P", "P", "P", "P", "Ga", "P", "Ga", "P", "Ga", "P", "Ga", "P", "Ga", "P", "Ga", "P", "Ga", "P", "Ga", "P", "Ga", "P", "Ga", "P", "Ga", "P", "Ga", "P", "Ga", "P", "Ga", "P", "Ga", "P", "Ga", "P", "Ga", "P", "Ga", "P", "Ga", "P", "Ga", "P", "Ga", "P", "Ga", "P", "Ga", "P", "Ga", "P", "Ga", "P", "Ga", "P", "Ga", "P", "Ga", "P", "Ga", "P", "Ga", "P", "Ga", "P", "Ga", "P", "Ga", "P", "Ga", "P", "Ga", "P", "P", "P", "P", "P", "P", "Ga", "Ga", "Ga", "Ga", "Ga", "Ga", "Ga", "Ga", "P", "P", "P", "P", "Ga", "Ga", "P", "P", "P", "Ga", "P", "Ga", "Ga", "Ga", "P", "Ga", "P", "Ga", "P", "Ga", "P", "P", "Ga", "P", "Ga", "P", "Sn", "P", "Co", "Co", "Co", "Co", "Co", "Co", "Co", "Co", "Sn", "Sn", "Sn", "Sn", "Sn", "Sn", "Sn", "Sn", "Sn", "Sn", "Sn", "Sn", "Sn", "Sn", "Sn", "Co", "Co", "Co", "Co", "Co", "Co", "Co", "Co", "Sn", "Sn", "Sn", "Sn", "Sn", "Sn", "Sn", "Sn", "Sn", "Sn", "Sn", "Sn", "Sn", "Sn", "Sn", "Sn", "Co", "Co", "Co", "Co", "Co", "Co", "Co", "Co", "Sn", "Sn", "Sn", "Sn", "Sn", "Sn", "Sn", "Sn", "Sn", "Sn", "Sn", "Sn"], "cartesian_positions_angstrom": [[-6.194, 2.087, -16.034], [-16.097, 1.956, -16.103], [-11.772, 4.787, -15.962], [-1.8, 5.011, -16.132], [-1.518, 2.291, -15.992], [-3.974, 3.426, -15.794], [-13.944, 3.358, -15.729], [-18.697, 0.774, -15.852], [-11.311, 1.915, -15.575], [-6.439, 4.828, -15.571], [-16.562, 4.737, -15.622], [-8.62, 0.876, -15.364], [-8.892, 3.579, -15.104], [-18.675, 3.346, -15.084], [-2.919, 1.921, -14.014], [-13.252, 1.853, -13.869], [-4.393, 4.951, -13.902], [-14.766, 4.891, -13.883], [-17.779, 0.538, -13.517], [-10.283, 1.096, -13.373], [-7.116, 0.578, -13.283], [-19.173, 4.13, -11.814], [-1.939, 2.767, -11.689], [-11.479, 4.419, -11.668], [-17.346, 2.608, -11.606], [-5.996, 2.554, -11.534], [-4.028, 3.954, -11.546], [-15.383, 3.993, -11.545], [-7.737, 4.148, -11.533], [-9.741, 2.875, -11.426], [-13.318, 2.865, -11.443], [-1.921, 1.333, -9.769], [-19.255, 5.384, -9.758], [-13.444, 1.391, -9.608], [-17.349, 1.334, -9.639], [-3.901, 5.441, -9.688], [-9.607, 1.449, -9.54], [-15.395, 5.472, -9.675], [-5.823, 1.332, -9.554], [-11.506, 5.514, -9.603], [-7.74, 5.444, -9.554], [-1.923, 2.676, -7.785], [-17.344, 2.726, -7.727], [-13.49, 2.745, -7.688], [-5.776, 2.748, -7.678], [-9.635, 2.754, -7.618], [-0.014, 4.07, -7.774], [-3.832, 4.081, -7.743], [-15.416, 4.102, -7.732], [-11.559, 4.107, -7.699], [-7.712, 4.093, -7.643], [-11.573, 0.006, -5.772], [-13.497, 1.369, -5.773], [-7.696, 0.023, -5.753], [-9.64, 1.353, -5.743], [-3.834, -0.013, -5.797], [-5.76, 1.362, -5.769], [-0.006, -0.018, -5.816], [-1.92, 1.364, -5.807], [-15.424, 0.002, -5.789], [-17.352, 1.364, -5.792], [-9.634, 2.725, -3.854], [-11.561, 4.088, -3.854], [-5.781, 2.725, -3.854], [-7.708, 4.088, -3.854], [-1.927, 2.725, -3.854], [-3.854, 4.088, -3.854], [-17.342, 2.725, -3.854], [0.0, 4.088, -3.854], [-13.488, 2.725, -3.854], [-15.415, 4.088, -3.854], [-7.708, 0.0, -1.927], [-9.634, 1.362, -1.927], [-3.854, 0.0, -1.927], [-5.781, 1.362, -1.927], [-19.269, 0.0, -1.927], [-1.927, 1.362, -1.927], [-15.415, 0.0, -1.927], [-17.342, 1.362, -1.927], [-11.561, 0.0, -1.927], [-13.488, 1.362, -1.927], [-5.781, 2.725, 0.0], [-7.708, 4.088, 0.0], [-1.927, 2.725, 0.0], [-3.854, 4.088, 0.0], [-17.342, 2.725, 0.0], [0.0, 4.088, 0.0], [-13.488, 2.725, 0.0], [-15.415, 4.088, 0.0], [-9.634, 2.725, 0.0], [-11.561, 4.088, 0.0], [-3.854, 0.0, 1.927], [-5.781, 1.362, 1.927], [-19.269, 0.0, 1.927], [-1.927, 1.362, 1.927], [-15.415, 0.0, 1.927], [-17.342, 1.362, 1.927], [-11.561, 0.0, 1.927], [-13.488, 1.362, 1.927], [-7.708, 0.0, 1.927], [-9.634, 1.362, 1.927], [-1.927, 2.725, 3.854], [-3.854, 4.088, 3.854], [-17.342, 2.725, 3.854], [0.0, 4.088, 3.854], [-13.488, 2.725, 3.854], [-15.415, 4.088, 3.854], [-9.634, 2.725, 3.854], [-11.561, 4.088, 3.854], [-5.781, 2.725, 3.854], [-7.708, 4.088, 3.854], [-0.014, -0.026, 5.812], [-1.937, 1.347, 5.791], [-15.427, 0.004, 5.762], [-17.358, 1.347, 5.764], [-11.566, 0.029, 5.737], [-13.498, 1.368, 5.771], [-7.678, 0.011, 5.773], [-9.62, 1.366, 5.766], [-3.854, -0.031, 5.82], [-5.76, 1.372, 5.819], [-11.57, 4.115, 7.63], [-15.438, 4.084, 7.665], [-7.675, 4.106, 7.705], [-0.011, 4.037, 7.746], [-3.845, 4.067, 7.792], [-9.622, 2.796, 7.636], [-13.508, 2.76, 7.675], [-17.358, 2.695, 7.688], [-1.925, 2.663, 7.751], [-5.762, 2.701, 7.794], [-11.559, 5.582, 9.451], [-7.745, 5.507, 9.594], [-15.426, 5.455, 9.572], [-9.632, 1.45, 9.541], [-17.362, 1.294, 9.577], [-13.512, 1.396, 9.597], [-1.874, 1.233, 9.655], [-19.217, 5.312, 9.748], [-3.836, 5.388, 9.78], [-5.785, 1.345, 9.788], [-11.606, 4.284, 11.335], [-15.464, 4.047, 11.421], [-13.462, 2.881, 11.416], [-7.847, 4.163, 11.526], [-9.834, 2.788, 11.455], [-1.744, 2.588, 11.535], [-17.308, 2.576, 11.516], [-3.759, 3.895, 11.661], [-5.881, 2.779, 11.716], [-19.159, 4.024, 11.76], [-7.869, 5.523, 13.405], [-10.329, 1.682, 13.497], [-11.605, 5.081, 13.58], [-1.256, 1.517, 13.642], [-16.993, 1.461, 13.598], [-15.763, 4.766, 13.637], [-13.002, 2.721, 13.779], [-3.222, 4.29, 13.942], [-6.641, 2.317, 14.028], [-18.834, 4.266, 14.584], [-5.526, 4.154, 14.667], [-8.657, 1.813, 14.891], [-18.758, 1.536, 14.896], [-11.2, 3.112, 14.894], [-13.824, 4.255, 15.041], [-6.419, 0.523, 15.212], [-16.463, 2.93, 15.138], [-1.813, 2.855, 15.205], [-1.779, 5.642, 15.228], [-14.386, 1.349, 15.367], [-3.996, 1.499, 15.56], [-9.042, 4.414, 15.608], [-10.581, 1.622, 17.024], [-12.196, 4.355, 17.037], [-17.225, 1.53, 17.103], [-15.507, 4.301, 17.076], [-0.908, 1.582, 17.223], [-2.576, 4.231, 17.247], [-7.404, 1.722, 17.247], [-5.862, 4.316, 17.3], [-4.246, 1.605, 18.583], [-18.67, 4.294, 18.79], [-13.773, 1.636, 18.347], [-8.983, 4.405, 18.563], [-4.153, 4.378, 19.301], [-18.678, 1.598, 19.377], [-13.885, 4.278, 19.171], [-9.043, 1.647, 19.275], [-6.622, 0.263, 19.406], [-1.78, 2.917, 19.404], [-16.273, 0.249, 19.162], [-11.372, 3.059, 19.225], [-6.623, 2.972, 20.104], [-1.859, 0.263, 20.09], [-16.183, 2.894, 19.916], [-11.424, 0.303, 19.868], [-5.006, 0.233, 21.533], [-0.226, 2.947, 21.557], [-14.655, 0.243, 21.323], [-9.792, 3.008, 21.425], [-3.415, 2.964, 21.539], [-17.838, 0.269, 21.472], [-13.025, 2.994, 21.331], [-8.235, 0.266, 21.481], [-1.815, 0.222, 23.076], [-16.275, 3.006, 22.882], [-11.419, 0.273, 22.829], [-6.588, 2.935, 23.065], [-1.812, 2.951, 23.737], [-16.231, 0.264, 23.517], [-11.432, 2.974, 23.461], [-6.649, 0.216, 23.655], [-4.246, 4.311, 23.699], [-18.598, 1.665, 23.672], [-13.884, 4.331, 23.468], [-8.981, 1.644, 23.621], [-4.206, 1.541, 24.55], [-18.624, 4.394, 24.472], [-13.86, 1.627, 24.282], [-9.041, 4.346, 24.398], [-2.64, 4.223, 25.903], [-16.98, 1.674, 25.816], [-12.216, 4.338, 25.506], [-7.55, 1.616, 25.875], [-0.876, 1.71, 25.868], [-15.402, 4.35, 25.682], [-10.686, 1.631, 25.653], [-5.846, 4.264, 25.872]]}}, {"contact_face": "(101)", "contact_strains_percent": [4.5, -4.3], "area_angstrom2": 105.0, "formula": "Co28Ga69P70Sn64", "electron_barrier_eV": 1.25, "hole_barrier_eV": 0.98, "interface_energy_J_per_m2": 0.75, "k_mesh": [6, 2, 1], "largest_force_eV_per_angstrom": 0.07, "relaxation_settled": true, "thickest_mixed_layer_angstrom": 0.0, "contact_atoms": 92, "contact_atoms_over_3.6_angstrom_from_the_semiconductors": 71, "structure_from_the_learned_potential": {"lattice_angstrom": [[0.0, 5.45, 0.0], [-19.269, 0.0, 0.0], [3.381, -1.762, 43.89]], "species": ["Sn", "Sn", "Sn", "Sn", "Co", "Co", "Co", "Co", "Sn", "Sn", "Sn", "Sn", "Sn", "Sn", "Sn", "Sn", "Sn", "Co", "Sn", "Sn", "Sn", "P", "P", "Ga", "Ga", "P", "Ga", "P", "P", "Ga", "P", "P", "Ga", "P", "P", "Ga", "P", "Ga", "Ga", "Ga", "Ga", "Ga", "Ga", "Ga", "Ga", "P", "P", "P", "P", "P", "Ga", "P", "Ga", "P", "Ga", "P", "Ga", "P", "Ga", "P", "Ga", "P", "Ga", "P", "Ga", "P", "Ga", "P", "Ga", "P", "Ga", "P", "Ga", "P", "Ga", "P", "Ga", "P", "Ga", "P", "Ga", "P", "Ga", "P", "Ga", "P", "Ga", "P", "Ga", "P", "Ga", "P", "Ga", "P", "Ga", "P", "Ga", "P", "Ga", "P", "Ga", "P", "Ga", "P", "Ga", "P", "Ga", "P", "Ga", "P", "Ga", "P", "Ga", "P", "Ga", "P", "Ga", "P", "Ga", "P", "P", "P", "P", "P", "P", "Ga", "Ga", "Ga", "Ga", "Ga", "Ga", "Ga", "Ga", "Ga", "Ga", "P", "P", "P", "P", "P", "P", "P", "Ga", "P", "Ga", "Ga", "P", "Ga", "P", "Ga", "Ga", "Ga", "P", "Ga", "P", "P", "Ga", "P", "P", "Ga", "Sn", "Sn", "Sn", "Sn", "Co", "Sn", "Co", "Co", "Sn", "Sn", "Sn", "Sn", "Sn", "Sn", "Sn", "Co", "Co", "Co", "Co", "Sn", "Sn", "Sn", "Sn", "Sn", "Sn", "Sn", "Sn", "Co", "Co", "Co", "Co", "Sn", "Sn", "Sn", "Sn", "Sn", "Sn", "Sn", "Sn", "Co", "Co", "Co", "Co", "Sn", "Sn", "Sn", "Sn", "Sn", "Sn", "Sn", "Sn", "Co", "Co", "Co", "Co", "Sn", "Sn", "Sn", "Sn", "Sn", "Sn", "Sn", "Sn", "Co", "Co", "Co", "Co", "Sn", "Sn", "Sn", "Sn"], "cartesian_positions_angstrom": [[-9.399, 0.3, -16.378], [-4.599, 4.402, -16.074], [-18.951, 3.097, -15.922], [-14.16, 1.812, -15.749], [-13.547, 4.474, -15.783], [-8.759, 3.169, -15.876], [-18.375, 0.356, -15.695], [-3.984, 1.586, -15.77], [-6.606, 1.933, -15.582], [-11.32, 3.255, -15.544], [-1.796, 5.583, -15.47], [-16.136, 4.429, -15.131], [-2.52, 2.915, -14.179], [-16.772, 1.738, -13.884], [-7.622, 4.659, -13.98], [-9.666, 1.481, -13.753], [-12.173, 5.393, -13.645], [-14.62, 0.417, -13.53], [-4.988, 0.699, -13.407], [-0.13, 0.78, -13.185], [-13.767, 2.333, -11.929], [-15.276, 4.465, -11.834], [-3.893, 4.202, -11.662], [-17.238, 3.057, -11.568], [-1.849, 2.84, -11.516], [-11.658, 3.916, -11.574], [-5.664, 2.619, -11.505], [-19.243, 4.256, -11.518], [-7.661, 3.92, -11.513], [-9.654, 2.705, -11.425], [-17.268, 1.496, -9.714], [-1.932, 1.409, -9.635], [-15.386, 5.455, -9.671], [-9.671, 1.235, -9.625], [-13.49, 1.348, -9.579], [-11.642, 5.344, -9.649], [-5.758, 1.331, -9.563], [-3.842, 5.432, -9.63], [-7.678, 5.415, -9.646], [-19.213, 5.585, -9.594], [-9.642, 2.662, -7.711], [-17.325, 2.748, -7.714], [-13.497, 2.739, -7.683], [-1.905, 2.768, -7.697], [-5.771, 2.721, -7.665], [-15.419, 4.108, -7.728], [-19.241, 4.141, -7.716], [-3.843, 4.09, -7.698], [-7.718, 4.047, -7.721], [-11.553, 4.051, -7.692], [-11.56, -0.006, -5.779], [-13.489, 1.356, -5.777], [-7.71, -0.019, -5.787], [-9.63, 1.343, -5.771], [-3.841, 0.011, -5.773], [-5.782, 1.346, -5.764], [0.012, 0.011, -5.766], [-1.913, 1.374, -5.789], [-15.417, 0.005, -5.783], [-17.339, 1.375, -5.792], [-9.634, 2.725, -3.854], [-11.561, 4.088, -3.854], [-5.781, 2.725, -3.854], [-7.708, 4.088, -3.854], [-1.927, 2.725, -3.854], [-3.854, 4.088, -3.854], [-17.342, 2.725, -3.854], [0.0, 4.088, -3.854], [-13.488, 2.725, -3.854], [-15.415, 4.088, -3.854], [-7.708, 0.0, -1.927], [-9.634, 1.362, -1.927], [-3.854, 0.0, -1.927], [-5.781, 1.362, -1.927], [-19.269, 0.0, -1.927], [-1.927, 1.362, -1.927], [-15.415, 0.0, -1.927], [-17.342, 1.362, -1.927], [-11.561, 0.0, -1.927], [-13.488, 1.362, -1.927], [-5.781, 2.725, 0.0], [-7.708, 4.088, 0.0], [-1.927, 2.725, 0.0], [-3.854, 4.088, 0.0], [-17.342, 2.725, 0.0], [0.0, 4.088, 0.0], [-13.488, 2.725, 0.0], [-15.415, 4.088, 0.0], [-9.634, 2.725, 0.0], [-11.561, 4.088, 0.0], [-3.854, 0.0, 1.927], [-5.781, 1.362, 1.927], [-19.269, 0.0, 1.927], [-1.927, 1.362, 1.927], [-15.415, 0.0, 1.927], [-17.342, 1.362, 1.927], [-11.561, 0.0, 1.927], [-13.488, 1.362, 1.927], [-7.708, 0.0, 1.927], [-9.634, 1.362, 1.927], [-1.927, 2.725, 3.854], [-3.854, 4.088, 3.854], [-17.342, 2.725, 3.854], [0.0, 4.088, 3.854], [-13.488, 2.725, 3.854], [-15.415, 4.088, 3.854], [-9.634, 2.725, 3.854], [-11.561, 4.088, 3.854], [-5.781, 2.725, 3.854], [-7.708, 4.088, 3.854], [-0.003, 0.0, 5.773], [-1.934, 1.352, 5.765], [-15.412, 0.002, 5.769], [-17.342, 1.355, 5.774], [-11.567, 0.001, 5.782], [-13.489, 1.366, 5.797], [-7.716, -0.003, 5.784], [-9.642, 1.362, 5.788], [-3.861, -0.006, 5.78], [-5.79, 1.353, 5.77], [-15.418, 4.079, 7.684], [-0.008, 4.066, 7.683], [-11.568, 4.088, 7.722], [-3.868, 4.071, 7.701], [-7.72, 4.081, 7.72], [-17.351, 2.717, 7.694], [-1.939, 2.711, 7.681], [-5.792, 2.714, 7.687], [-9.643, 2.725, 7.71], [-13.49, 2.722, 7.735], [-15.423, 5.466, 9.578], [-0.014, 5.41, 9.613], [-11.583, 5.451, 9.644], [-7.72, 5.446, 9.651], [-3.865, 5.427, 9.641], [-1.931, 1.319, 9.577], [-17.364, 1.346, 9.616], [-5.8, 1.346, 9.604], [-9.654, 1.358, 9.65], [-13.492, 1.377, 9.698], [-15.438, 4.069, 11.465], [-0.041, 4.049, 11.551], [-17.371, 2.727, 11.534], [-3.84, 4.024, 11.542], [-5.778, 2.741, 11.501], [-1.955, 2.637, 11.51], [-11.571, 4.107, 11.606], [-9.621, 2.763, 11.537], [-7.724, 4.1, 11.611], [-13.514, 2.763, 11.644], [-15.422, 5.535, 13.243], [-11.681, 0.202, 13.356], [-5.764, 1.191, 13.239], [-19.264, 5.476, 13.429], [-2.034, 1.223, 13.388], [-17.339, 1.364, 13.456], [-7.766, 5.498, 13.514], [-9.681, 1.432, 13.535], [-13.614, 1.536, 13.686], [-3.893, 5.103, 13.65], [-2.292, 2.77, 15.433], [-9.877, 3.218, 15.437], [-14.743, 4.374, 15.547], [-5.138, 1.942, 15.543], [-9.154, 0.228, 15.648], [-19.094, 4.051, 15.719], [-13.994, 1.927, 15.898], [-4.287, 4.362, 15.896], [-16.664, 2.006, 15.975], [-6.84, 4.559, 16.023], [-11.799, 0.486, 16.178], [-2.549, 0.358, 17.189], [-7.602, 1.902, 17.346], [-12.385, 3.331, 17.461], [-17.087, 4.931, 17.65], [-10.163, 1.933, 17.728], [-5.36, 0.575, 17.742], [-14.974, 3.43, 17.962], [-0.339, 4.813, 18.128], [-14.304, 0.721, 18.196], [-19.171, 2.007, 18.19], [-9.489, 4.734, 18.143], [-4.601, 3.335, 18.228], [-16.576, 2.17, 19.609], [-2.061, 3.47, 19.586], [-6.924, 4.795, 19.492], [-11.734, 0.752, 19.568], [-1.456, 0.767, 20.002], [-6.271, 2.086, 19.832], [-11.079, 3.457, 19.887], [-15.856, 4.929, 20.006], [-18.446, 4.918, 20.409], [-4.009, 0.755, 20.088], [-8.858, 2.131, 20.187], [-13.656, 3.542, 20.285], [-19.112, 2.25, 21.635], [-4.673, 3.577, 21.534], [-9.504, 4.962, 21.585], [-14.297, 0.915, 21.668], [-2.443, 2.272, 21.956], [-7.273, 3.63, 21.884], [-12.08, 5.006, 21.955], [-16.877, 0.93, 22.013], [-1.801, 4.998, 22.289], [-6.627, 0.912, 22.196], [-11.439, 2.296, 22.298], [-16.202, 3.64, 22.342], [-13.656, 3.78, 23.765], [-18.484, 5.091, 23.709], [-4.071, 1.015, 23.601], [-8.881, 2.404, 23.674], [-17.827, 2.382, 24.043], [-3.4, 3.742, 23.972], [-8.239, 5.124, 23.978], [-13.021, 1.043, 24.076], [-15.594, 1.076, 24.469], [-1.16, 2.392, 24.365], [-6.011, 3.786, 24.268], [-10.821, 5.173, 24.393], [-16.234, 3.888, 25.777], [-1.802, 5.202, 25.653], [-6.639, 1.166, 25.604], [-11.469, 2.533, 25.824], [-18.871, 3.828, 26.035], [-4.418, 5.27, 25.935], [-9.216, 1.199, 26.039], [-14.026, 2.55, 26.116], [-18.176, 1.132, 26.426], [-3.727, 2.561, 26.296], [-8.686, 4.033, 26.41], [-13.302, 5.287, 26.548]]}, "structure_relaxed_in_r2scan": {"lattice_angstrom": [[0.0, 5.45, 0.0], [-19.269, 0.0, 0.0], [3.295, -1.768, 43.935]], "species": ["Sn", "Sn", "Sn", "Sn", "Co", "Co", "Co", "Co", "Sn", "Sn", "Sn", "Sn", "Sn", "Sn", "Sn", "Sn", "Sn", "Co", "Sn", "Sn", "Sn", "P", "P", "Ga", "Ga", "P", "Ga", "P", "P", "Ga", "P", "P", "Ga", "P", "P", "Ga", "P", "Ga", "Ga", "Ga", "Ga", "Ga", "Ga", "Ga", "Ga", "P", "P", "P", "P", "P", "Ga", "P", "Ga", "P", "Ga", "P", "Ga", "P", "Ga", "P", "Ga", "P", "Ga", "P", "Ga", "P", "Ga", "P", "Ga", "P", "Ga", "P", "Ga", "P", "Ga", "P", "Ga", "P", "Ga", "P", "Ga", "P", "Ga", "P", "Ga", "P", "Ga", "P", "Ga", "P", "Ga", "P", "Ga", "P", "Ga", "P", "Ga", "P", "Ga", "P", "Ga", "P", "Ga", "P", "Ga", "P", "Ga", "P", "Ga", "P", "Ga", "P", "Ga", "P", "Ga", "P", "Ga", "P", "Ga", "P", "P", "P", "P", "P", "P", "Ga", "Ga", "Ga", "Ga", "Ga", "Ga", "Ga", "Ga", "Ga", "Ga", "P", "P", "P", "P", "P", "P", "P", "Ga", "P", "Ga", "Ga", "P", "Ga", "P", "Ga", "Ga", "Ga", "P", "Ga", "P", "P", "Ga", "P", "P", "Ga", "Sn", "Sn", "Sn", "Sn", "Co", "Sn", "Co", "Co", "Sn", "Sn", "Sn", "Sn", "Sn", "Sn", "Sn", "Co", "Co", "Co", "Co", "Sn", "Sn", "Sn", "Sn", "Sn", "Sn", "Sn", "Sn", "Co", "Co", "Co", "Co", "Sn", "Sn", "Sn", "Sn", "Sn", "Sn", "Sn", "Sn", "Co", "Co", "Co", "Co", "Sn", "Sn", "Sn", "Sn", "Sn", "Sn", "Sn", "Sn", "Co", "Co", "Co", "Co", "Sn", "Sn", "Sn", "Sn", "Sn", "Sn", "Sn", "Sn", "Co", "Co", "Co", "Co", "Sn", "Sn", "Sn", "Sn"], "cartesian_positions_angstrom": [[-9.373, 0.292, -16.4], [-4.56, 4.402, -16.06], [-18.889, 3.126, -15.926], [-14.122, 1.794, -15.744], [-13.527, 4.482, -15.807], [-8.77, 3.173, -15.87], [-18.316, 0.34, -15.716], [-3.986, 1.581, -15.757], [-6.604, 1.945, -15.578], [-11.323, 3.277, -15.586], [-1.78, 5.586, -15.468], [-16.099, 4.438, -15.165], [-2.501, 2.906, -14.182], [-16.771, 1.74, -13.911], [-7.652, 4.683, -13.959], [-9.698, 1.487, -13.779], [-12.197, 5.418, -13.64], [-14.636, 0.408, -13.526], [-5.006, 0.652, -13.408], [-0.101, 0.714, -13.212], [-13.77, 2.345, -11.925], [-15.306, 4.459, -11.835], [-3.912, 4.219, -11.602], [-17.241, 3.021, -11.575], [-1.899, 2.87, -11.532], [-11.658, 3.92, -11.578], [-5.664, 2.614, -11.524], [-19.25, 4.223, -11.517], [-7.669, 3.91, -11.51], [-9.659, 2.694, -11.456], [-17.274, 1.481, -9.702], [-1.94, 1.411, -9.657], [-15.4, 5.442, -9.673], [-9.678, 1.239, -9.633], [-13.498, 1.337, -9.576], [-11.644, 5.342, -9.661], [-5.775, 1.345, -9.561], [-3.859, 5.451, -9.601], [-7.684, 5.417, -9.657], [-19.222, 5.575, -9.606], [-9.644, 2.664, -7.724], [-17.33, 2.746, -7.718], [-13.499, 2.734, -7.692], [-1.909, 2.764, -7.718], [-5.778, 2.732, -7.671], [-15.419, 4.102, -7.724], [-19.247, 4.137, -7.717], [-3.846, 4.092, -7.685], [-7.722, 4.056, -7.719], [-11.558, 4.05, -7.698], [-11.561, -0.009, -5.786], [-13.489, 1.357, -5.776], [-7.714, -0.016, -5.791], [-9.634, 1.349, -5.772], [-3.841, 0.014, -5.773], [-5.784, 1.352, -5.766], [0.008, 0.009, -5.772], [-1.913, 1.379, -5.792], [-15.418, 0.004, -5.788], [-17.34, 1.376, -5.788], [-9.634, 2.725, -3.854], [-11.561, 4.088, -3.854], [-5.781, 2.725, -3.854], [-7.708, 4.088, -3.854], [-1.927, 2.725, -3.854], [-3.854, 4.088, -3.854], [-17.342, 2.725, -3.854], [0.0, 4.088, -3.854], [-13.488, 2.725, -3.854], [-15.415, 4.088, -3.854], [-7.708, 0.0, -1.927], [-9.634, 1.362, -1.927], [-3.854, 0.0, -1.927], [-5.781, 1.362, -1.927], [-19.269, 0.0, -1.927], [-1.927, 1.362, -1.927], [-15.415, 0.0, -1.927], [-17.342, 1.362, -1.927], [-11.561, 0.0, -1.927], [-13.488, 1.362, -1.927], [-5.781, 2.725, 0.0], [-7.708, 4.088, 0.0], [-1.927, 2.725, 0.0], [-3.854, 4.088, 0.0], [-17.342, 2.725, 0.0], [0.0, 4.088, 0.0], [-13.488, 2.725, 0.0], [-15.415, 4.088, 0.0], [-9.634, 2.725, 0.0], [-11.561, 4.088, 0.0], [-3.854, 0.0, 1.927], [-5.781, 1.362, 1.927], [-19.269, 0.0, 1.927], [-1.927, 1.362, 1.927], [-15.415, 0.0, 1.927], [-17.342, 1.362, 1.927], [-11.561, 0.0, 1.927], [-13.488, 1.362, 1.927], [-7.708, 0.0, 1.927], [-9.634, 1.362, 1.927], [-1.927, 2.725, 3.854], [-3.854, 4.088, 3.854], [-17.342, 2.725, 3.854], [0.0, 4.088, 3.854], [-13.488, 2.725, 3.854], [-15.415, 4.088, 3.854], [-9.634, 2.725, 3.854], [-11.561, 4.088, 3.854], [-5.781, 2.725, 3.854], [-7.708, 4.088, 3.854], [0.001, -0.001, 5.778], [-1.929, 1.356, 5.766], [-15.409, 0.001, 5.771], [-17.338, 1.358, 5.774], [-11.566, 0.002, 5.785], [-13.485, 1.37, 5.795], [-7.712, -0.001, 5.785], [-9.638, 1.364, 5.784], [-3.856, -0.004, 5.781], [-5.785, 1.358, 5.77], [-15.412, 4.086, 7.686], [-0.0, 4.073, 7.69], [-11.562, 4.096, 7.723], [-3.858, 4.082, 7.704], [-7.711, 4.089, 7.719], [-17.344, 2.719, 7.699], [-1.931, 2.716, 7.686], [-5.782, 2.722, 7.688], [-9.638, 2.733, 7.706], [-13.484, 2.728, 7.737], [-15.415, 5.475, 9.585], [0.0, 5.416, 9.626], [-11.57, 5.464, 9.65], [-7.71, 5.47, 9.641], [-3.85, 5.435, 9.648], [-1.917, 1.327, 9.581], [-17.355, 1.356, 9.622], [-5.784, 1.359, 9.603], [-9.643, 1.374, 9.64], [-13.48, 1.382, 9.691], [-15.414, 4.071, 11.456], [-0.021, 4.059, 11.562], [-17.35, 2.737, 11.544], [-3.824, 4.028, 11.54], [-5.77, 2.755, 11.499], [-1.929, 2.642, 11.518], [-11.549, 4.118, 11.61], [-9.597, 2.788, 11.518], [-7.701, 4.126, 11.591], [-13.489, 2.758, 11.644], [-15.38, 5.519, 13.258], [-11.634, 0.225, 13.368], [-5.739, 1.212, 13.241], [-19.228, 5.473, 13.466], [-2.001, 1.223, 13.39], [-17.3, 1.356, 13.448], [-7.736, 5.492, 13.52], [-9.652, 1.468, 13.497], [-13.578, 1.536, 13.671], [-3.866, 5.122, 13.645], [-2.265, 2.743, 15.453], [-9.756, 3.152, 15.469], [-14.691, 4.35, 15.549], [-5.132, 1.968, 15.547], [-9.184, 0.178, 15.555], [-19.06, 4.003, 15.727], [-13.935, 1.94, 15.885], [-4.258, 4.352, 15.875], [-16.631, 1.983, 15.949], [-6.802, 4.573, 16.001], [-11.784, 0.459, 16.189], [-2.55, 0.33, 17.152], [-7.587, 1.908, 17.389], [-12.373, 3.339, 17.478], [-17.083, 4.943, 17.645], [-10.157, 1.933, 17.725], [-5.362, 0.567, 17.724], [-14.972, 3.434, 17.988], [-0.338, 4.853, 18.138], [-14.306, 0.716, 18.178], [-19.208, 2.013, 18.186], [-9.506, 4.75, 18.152], [-4.584, 3.336, 18.218], [-16.584, 2.199, 19.607], [-2.053, 3.486, 19.601], [-6.919, 4.778, 19.491], [-11.742, 0.772, 19.576], [-1.473, 0.752, 20.024], [-6.282, 2.099, 19.823], [-11.088, 3.477, 19.902], [-15.874, 4.974, 20.008], [-18.45, 4.929, 20.41], [-4.018, 0.779, 20.082], [-8.871, 2.139, 20.208], [-13.668, 3.566, 20.291], [-19.125, 2.25, 21.653], [-4.69, 3.565, 21.564], [-9.514, 4.955, 21.59], [-14.315, 0.923, 21.678], [-2.444, 2.281, 21.985], [-7.288, 3.604, 21.908], [-12.091, 5.014, 21.955], [-16.896, 0.932, 22.027], [-1.827, 4.998, 22.313], [-6.641, 0.898, 22.196], [-11.46, 2.295, 22.3], [-16.218, 3.648, 22.347], [-13.665, 3.783, 23.783], [-18.505, 5.087, 23.729], [-4.093, 1.008, 23.625], [-8.902, 2.394, 23.68], [-17.846, 2.407, 24.046], [-3.424, 3.74, 24.01], [-8.26, 5.127, 23.971], [-13.049, 1.041, 24.07], [-15.625, 1.071, 24.479], [-1.183, 2.384, 24.397], [-6.04, 3.776, 24.301], [-10.842, 5.164, 24.381], [-16.262, 3.881, 25.806], [-1.835, 5.179, 25.699], [-6.67, 1.14, 25.621], [-11.497, 2.499, 25.832], [-18.894, 3.802, 26.061], [-4.442, 5.252, 25.98], [-9.246, 1.185, 26.044], [-14.051, 2.527, 26.112], [-18.232, 1.113, 26.44], [-3.784, 2.54, 26.334], [-8.75, 4.021, 26.412], [-13.361, 5.283, 26.565]]}}, {"contact_face": "(101)", "contact_strains_percent": [6.9, -0.2], "area_angstrom2": 84.0, "formula": "Co18Ga56P56Sn41", "electron_barrier_eV": 1.21, "hole_barrier_eV": 1.03, "interface_energy_J_per_m2": 0.76, "rough_electron_barriers_at_the_semiconductors_upper_and_lower_faces_from_the_field_in_its_middle_eV": [1.28, 1.13], "k_mesh": [6, 2, 1], "largest_force_eV_per_angstrom": 0.062, "relaxation_settled": true, "thickest_mixed_layer_angstrom": 0.1, "contact_atoms": 59, "contact_atoms_over_3.6_angstrom_from_the_semiconductors": 41, "structure_from_the_learned_potential": {"lattice_angstrom": [[0.0, 5.45, 0.0], [-15.415, 0.0, 0.0], [4.018, 1.125, 41.184]], "species": ["Sn", "Sn", "Sn", "Co", "Co", "Co", "Sn", "Sn", "Sn", "Sn", "Co", "Sn", "Co", "Sn", "Ga", "Sn", "Sn", "P", "Ga", "Ga", "P", "P", "Ga", "P", "Ga", "Ga", "P", "P", "P", "P", "Ga", "Ga", "Ga", "Ga", "Ga", "Ga", "Ga", "P", "P", "P", "P", "Ga", "P", "Ga", "P", "Ga", "P", "Ga", "P", "Ga", "P", "Ga", "P", "Ga", "P", "Ga", "P", "Ga", "P", "Ga", "P", "Ga", "P", "Ga", "P", "Ga", "P", "Ga", "P", "Ga", "P", "Ga", "P", "Ga", "P", "Ga", "P", "Ga", "P", "Ga", "P", "Ga", "P", "Ga", "P", "Ga", "P", "Ga", "P", "Ga", "P", "Ga", "P", "Ga", "P", "Ga", "P", "P", "P", "P", "P", "Ga", "Ga", "Ga", "Ga", "Ga", "Ga", "Ga", "Ga", "P", "P", "P", "P", "P", "P", "Ga", "P", "Ga", "Ga", "Ga", "P", "Ga", "Ga", "P", "P", "Ga", "P", "P", "Sn", "Sn", "Co", "Sn", "Sn", "Sn", "Sn", "Sn", "Sn", "Sn", "Co", "Co", "Co", "Sn", "Sn", "Sn", "Sn", "Sn", "Sn", "Co", "Co", "Co", "Sn", "Sn", "Sn", "Sn", "Sn", "Sn", "Co", "Co", "Co", "Sn", "Sn", "Sn", "Sn", "Sn", "Sn", "Co", "Co", "Co", "Sn", "Sn", "Sn"], "cartesian_positions_angstrom": [[-13.103, 5.54, -16.161], [-8.123, 1.905, -16.13], [-3.021, 3.725, -15.916], [-10.921, 1.618, -15.742], [-5.719, 3.561, -15.716], [-0.764, 5.268, -15.566], [0.009, 2.5, -15.298], [-10.182, 4.231, -15.244], [-4.984, 0.686, -15.244], [-12.655, 2.518, -13.977], [-6.82, 1.866, -13.969], [-7.45, 4.688, -13.888], [-11.925, 5.353, -13.739], [-2.377, 0.685, -13.651], [-4.808, 3.146, -13.572], [-14.559, 5.165, -13.586], [-9.637, 1.406, -13.494], [-3.486, 4.296, -11.962], [-1.855, 2.587, -11.72], [-6.406, 2.111, -11.706], [-11.565, 4.406, -11.692], [-15.322, 3.952, -11.482], [-9.724, 2.968, -11.357], [-7.68, 4.073, -11.38], [-13.288, 2.83, -11.311], [-3.827, 5.37, -9.796], [-1.931, 1.352, -9.696], [-5.738, 1.301, -9.642], [-9.639, 1.445, -9.559], [-13.468, 1.341, -9.568], [-0.003, 5.442, -9.629], [-11.523, 5.506, -9.6], [-7.721, 5.493, -9.519], [-1.924, 2.698, -7.736], [-5.758, 2.736, -7.739], [-13.488, 2.739, -7.666], [-9.639, 2.744, -7.622], [-3.832, 4.079, -7.797], [-11.558, 4.098, -7.702], [-0.007, 4.085, -7.704], [-7.703, 4.079, -7.657], [-11.566, 0.003, -5.77], [-13.493, 1.359, -5.766], [-7.686, 0.012, -5.755], [-9.63, 1.347, -5.747], [-3.847, -0.017, -5.814], [-5.762, 1.369, -5.804], [-0.008, 0.0, -5.773], [-1.931, 1.359, -5.794], [-9.634, 2.725, -3.854], [-11.561, 4.088, -3.854], [-5.781, 2.725, -3.854], [-7.708, 4.088, -3.854], [-1.927, 2.725, -3.854], [-3.854, 4.088, -3.854], [-13.488, 2.725, -3.854], [0.0, 4.088, -3.854], [-7.708, 0.0, -1.927], [-9.634, 1.362, -1.927], [-3.854, 0.0, -1.927], [-5.781, 1.362, -1.927], [0.0, 0.0, -1.927], [-1.927, 1.362, -1.927], [-11.561, 0.0, -1.927], [-13.488, 1.362, -1.927], [-5.781, 2.725, 0.0], [-7.708, 4.088, 0.0], [-1.927, 2.725, 0.0], [-3.854, 4.088, 0.0], [-13.488, 2.725, 0.0], [0.0, 4.088, 0.0], [-9.634, 2.725, 0.0], [-11.561, 4.088, 0.0], [-3.854, 0.0, 1.927], [-5.781, 1.362, 1.927], [0.0, 0.0, 1.927], [-1.927, 1.362, 1.927], [-11.561, 0.0, 1.927], [-13.488, 1.362, 1.927], [-7.708, 0.0, 1.927], [-9.634, 1.362, 1.927], [-1.927, 2.725, 3.854], [-3.854, 4.088, 3.854], [-13.488, 2.725, 3.854], [0.0, 4.088, 3.854], [-9.634, 2.725, 3.854], [-11.561, 4.088, 3.854], [-5.781, 2.725, 3.854], [-7.708, 4.088, 3.854], [-0.001, -0.0, 5.772], [-1.93, 1.358, 5.772], [-11.565, -0.0, 5.778], [-13.492, 1.361, 5.786], [-7.71, -0.004, 5.78], [-9.637, 1.357, 5.779], [-3.86, 0.0, 5.781], [-5.786, 1.361, 5.784], [-15.423, 4.083, 7.691], [-11.568, 4.071, 7.697], [-7.711, 4.078, 7.706], [-3.863, 4.087, 7.71], [-1.941, 2.728, 7.688], [-9.641, 2.714, 7.709], [-13.492, 2.717, 7.721], [-5.784, 2.722, 7.715], [-0.016, 5.481, 9.583], [-7.704, 5.462, 9.615], [-11.562, 5.382, 9.645], [-3.875, 5.447, 9.637], [-1.966, 1.38, 9.618], [-9.651, 1.322, 9.623], [-13.479, 1.334, 9.656], [-5.773, 1.372, 9.654], [-0.03, 4.078, 11.465], [-7.707, 4.057, 11.504], [-1.992, 2.81, 11.493], [-11.538, 3.962, 11.565], [-13.535, 2.689, 11.597], [-9.565, 2.607, 11.585], [-5.796, 2.734, 11.585], [-3.909, 4.222, 11.653], [-11.584, 5.402, 13.398], [-0.162, 5.364, 13.406], [-13.554, 1.22, 13.512], [-1.887, 1.543, 13.464], [-3.932, 0.369, 13.513], [-9.539, 1.15, 13.493], [-5.89, 1.748, 13.74], [-7.388, 5.055, 13.844], [-1.45, 3.542, 15.096], [-6.485, 3.15, 15.445], [-8.962, 2.636, 15.528], [-11.49, 4.112, 15.678], [-4.228, 4.459, 15.792], [-14.162, 1.256, 16.046], [-5.0, 1.717, 17.01], [-14.922, 3.885, 17.323], [-9.926, 0.371, 17.363], [-2.277, 3.645, 17.519], [-7.691, 1.738, 17.629], [-12.722, 5.394, 17.75], [-6.954, 4.574, 17.607], [-1.843, 0.96, 17.755], [-12.096, 2.58, 18.052], [-4.237, 4.614, 19.054], [-14.564, 1.025, 19.316], [-9.305, 2.967, 19.204], [-3.593, 1.978, 19.461], [-13.765, 3.782, 19.68], [-8.647, 5.567, 19.578], [-1.151, 3.567, 19.892], [-11.449, 5.32, 20.018], [-6.28, 1.733, 19.824], [-6.988, 4.329, 21.156], [-1.928, 0.72, 21.129], [-12.186, 2.473, 21.297], [-4.661, 0.428, 21.466], [-14.967, 2.264, 21.581], [-9.792, 4.042, 21.569], [-3.981, 3.218, 21.806], [-14.268, 5.001, 21.973], [-9.112, 1.389, 21.837], [-6.383, 1.502, 23.17], [-1.286, 3.361, 23.216], [-11.552, 5.172, 23.267], [-5.707, 4.32, 23.497], [-0.605, 0.702, 23.519], [-10.864, 2.439, 23.559], [-3.366, 0.426, 23.813], [-13.693, 2.232, 23.948], [-8.492, 4.042, 23.836]]}, "structure_relaxed_in_r2scan": {"lattice_angstrom": [[0.0, 5.45, 0.0], [-15.415, 0.0, 0.0], [4.013, 1.103, 41.245]], "species": ["Sn", "Sn", "Sn", "Co", "Co", "Co", "Sn", "Sn", "Sn", "Sn", "Co", "Sn", "Co", "Sn", "Ga", "Sn", "Sn", "P", "Ga", "Ga", "P", "P", "Ga", "P", "Ga", "Ga", "P", "P", "P", "P", "Ga", "Ga", "Ga", "Ga", "Ga", "Ga", "Ga", "P", "P", "P", "P", "Ga", "P", "Ga", "P", "Ga", "P", "Ga", "P", "Ga", "P", "Ga", "P", "Ga", "P", "Ga", "P", "Ga", "P", "Ga", "P", "Ga", "P", "Ga", "P", "Ga", "P", "Ga", "P", "Ga", "P", "Ga", "P", "Ga", "P", "Ga", "P", "Ga", "P", "Ga", "P", "Ga", "P", "Ga", "P", "Ga", "P", "Ga", "P", "Ga", "P", "Ga", "P", "Ga", "P", "Ga", "P", "P", "P", "P", "P", "Ga", "Ga", "Ga", "Ga", "Ga", "Ga", "Ga", "Ga", "P", "P", "P", "P", "P", "P", "Ga", "P", "Ga", "Ga", "Ga", "P", "Ga", "Ga", "P", "P", "Ga", "P", "P", "Sn", "Sn", "Co", "Sn", "Sn", "Sn", "Sn", "Sn", "Sn", "Sn", "Co", "Co", "Co", "Sn", "Sn", "Sn", "Sn", "Sn", "Sn", "Co", "Co", "Co", "Sn", "Sn", "Sn", "Sn", "Sn", "Sn", "Co", "Co", "Co", "Sn", "Sn", "Sn", "Sn", "Sn", "Sn", "Co", "Co", "Co", "Sn", "Sn", "Sn"], "cartesian_positions_angstrom": [[-13.12, 5.584, -16.175], [-8.131, 1.933, -16.132], [-3.017, 3.76, -15.946], [-10.942, 1.641, -15.736], [-5.68, 3.595, -15.713], [-0.752, 5.3, -15.561], [-0.014, 2.512, -15.341], [-10.196, 4.261, -15.261], [-4.988, 0.713, -15.244], [-12.655, 2.536, -13.981], [-6.837, 1.864, -13.983], [-7.444, 4.701, -13.916], [-11.936, 5.374, -13.709], [-2.373, 0.667, -13.645], [-4.845, 3.168, -13.56], [-14.568, 5.087, -13.603], [-9.636, 1.4, -13.504], [-3.486, 4.292, -11.961], [-1.864, 2.57, -11.734], [-6.397, 2.123, -11.712], [-11.557, 4.406, -11.678], [-15.314, 3.917, -11.476], [-9.735, 2.949, -11.37], [-7.694, 4.064, -11.4], [-13.264, 2.816, -11.31], [-3.826, 5.364, -9.798], [-1.927, 1.34, -9.695], [-5.74, 1.294, -9.643], [-9.631, 1.44, -9.551], [-13.457, 1.327, -9.552], [0.002, 5.434, -9.643], [-11.509, 5.497, -9.588], [-7.722, 5.481, -9.542], [-1.923, 2.691, -7.744], [-5.758, 2.725, -7.746], [-13.487, 2.741, -7.669], [-9.63, 2.74, -7.624], [-3.831, 4.075, -7.791], [-11.551, 4.089, -7.695], [-0.007, 4.082, -7.707], [-7.699, 4.079, -7.662], [-11.565, 0.005, -5.773], [-13.494, 1.359, -5.766], [-7.68, 0.009, -5.761], [-9.626, 1.345, -5.746], [-3.846, -0.018, -5.819], [-5.759, 1.372, -5.8], [-0.01, -0.002, -5.779], [-1.93, 1.362, -5.792], [-9.634, 2.725, -3.854], [-11.561, 4.088, -3.854], [-5.781, 2.725, -3.854], [-7.708, 4.088, -3.854], [-1.927, 2.725, -3.854], [-3.854, 4.088, -3.854], [-13.488, 2.725, -3.854], [0.0, 4.088, -3.854], [-7.708, 0.0, -1.927], [-9.634, 1.362, -1.927], [-3.854, 0.0, -1.927], [-5.781, 1.362, -1.927], [0.0, 0.0, -1.927], [-1.927, 1.362, -1.927], [-11.561, 0.0, -1.927], [-13.488, 1.362, -1.927], [-5.781, 2.725, 0.0], [-7.708, 4.088, 0.0], [-1.927, 2.725, 0.0], [-3.854, 4.088, 0.0], [-13.488, 2.725, 0.0], [0.0, 4.088, 0.0], [-9.634, 2.725, 0.0], [-11.561, 4.088, 0.0], [-3.854, 0.0, 1.927], [-5.781, 1.362, 1.927], [0.0, 0.0, 1.927], [-1.927, 1.362, 1.927], [-11.561, 0.0, 1.927], [-13.488, 1.362, 1.927], [-7.708, 0.0, 1.927], [-9.634, 1.362, 1.927], [-1.927, 2.725, 3.854], [-3.854, 4.088, 3.854], [-13.488, 2.725, 3.854], [0.0, 4.088, 3.854], [-9.634, 2.725, 3.854], [-11.561, 4.088, 3.854], [-5.781, 2.725, 3.854], [-7.708, 4.088, 3.854], [-0.001, -0.001, 5.773], [-1.931, 1.357, 5.769], [-11.565, 0.001, 5.78], [-13.492, 1.362, 5.784], [-7.712, -0.005, 5.783], [-9.636, 1.36, 5.778], [-3.863, 0.002, 5.78], [-5.788, 1.362, 5.782], [-15.422, 4.084, 7.689], [-11.568, 4.074, 7.696], [-7.713, 4.082, 7.707], [-3.866, 4.087, 7.7], [-1.942, 2.73, 7.685], [-9.642, 2.714, 7.712], [-13.49, 2.716, 7.722], [-5.788, 2.723, 7.715], [-0.016, 5.483, 9.587], [-7.706, 5.462, 9.623], [-11.564, 5.385, 9.652], [-3.877, 5.447, 9.628], [-1.966, 1.377, 9.604], [-9.651, 1.324, 9.622], [-13.48, 1.338, 9.655], [-5.778, 1.373, 9.65], [-0.032, 4.072, 11.454], [-7.707, 4.056, 11.5], [-1.995, 2.8, 11.484], [-11.537, 3.962, 11.564], [-13.536, 2.693, 11.599], [-9.566, 2.611, 11.589], [-5.789, 2.737, 11.585], [-3.904, 4.22, 11.628], [-11.571, 5.396, 13.409], [-0.18, 5.348, 13.397], [-13.572, 1.178, 13.484], [-1.888, 1.546, 13.457], [-3.922, 0.352, 13.511], [-9.538, 1.16, 13.487], [-5.873, 1.75, 13.733], [-7.386, 5.074, 13.843], [-1.491, 3.562, 15.078], [-6.476, 3.154, 15.453], [-8.945, 2.643, 15.533], [-11.506, 4.059, 15.667], [-4.225, 4.456, 15.791], [-13.997, 1.372, 16.042], [-5.051, 1.695, 17.012], [-14.922, 3.964, 17.304], [-9.929, 0.369, 17.36], [-2.247, 3.692, 17.524], [-7.697, 1.698, 17.643], [-12.679, 5.419, 17.745], [-6.96, 4.55, 17.622], [-1.876, 1.013, 17.72], [-12.068, 2.627, 18.131], [-4.21, 4.62, 19.048], [-14.56, 1.034, 19.304], [-9.282, 2.967, 19.212], [-3.638, 1.951, 19.486], [-13.781, 3.817, 19.699], [-8.668, 5.559, 19.589], [-1.138, 3.573, 19.891], [-11.444, 5.326, 20.035], [-6.288, 1.708, 19.838], [-7.003, 4.326, 21.18], [-1.919, 0.728, 21.145], [-12.195, 2.49, 21.31], [-4.64, 0.421, 21.502], [-14.963, 2.264, 21.588], [-9.78, 4.038, 21.59], [-4.002, 3.231, 21.819], [-14.268, 5.01, 22.001], [-9.127, 1.392, 21.847], [-6.365, 1.515, 23.211], [-1.273, 3.37, 23.255], [-11.535, 5.182, 23.294], [-5.722, 4.328, 23.543], [-0.604, 0.727, 23.555], [-10.87, 2.464, 23.573], [-3.344, 0.414, 23.858], [-13.686, 2.218, 23.974], [-8.494, 4.048, 23.877]]}}], "notes_on_the_results": {"notes": ["the search could add or remove atoms at the chemical potentials given, as if from a reservoir, and the interface energy includes what that gained; had the two crystals been their only source, with pure elements left over, the same cells would give 0.84 J/m², or less if those elements reacted in turn"]}, "run_times": ["structure search with the learned potential PET-MAD, 5 runs (171 to 231 atoms): 429 to 1,222 s each on 16 vCPUs (AMD EPYC, Intel Xeon).", "r²SCAN relaxation in our DFT code, 3 runs (201 to 231 atoms): 371 to 490 s each on 60 vCPUs (AMD EPYC, Intel Xeon).", "r²SCAN single point in our DFT code (201 atoms): 1,073 s on 60 vCPUs (Intel Xeon).", "r²SCAN single point in our DFT code, 3 runs (171 to 231 atoms): 338 to 572 s each on 60 vCPUs (AMD EPYC, Intel Xeon).", "r²SCAN relaxation in our DFT code (171 atoms): 443 s on 16 vCPUs (AMD EPYC)."]}